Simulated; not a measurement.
{"formula": "Co3RhSb4", "space_group": "P2/m", "property": "Bader charges", "method": {"name": "r²SCAN, with Bader's analysis of the density", "program": "our DFT code", "known_error": "In our tests on over 100 crystals, our DFT code's and VASP's mean charges of an element differed by 0.01 e in the median, and by about 0.3 e at most, in perchlorates, where our DFT code's match a calculation with all the electrons."}, "notes": ["Sites are numbered by element in the order of the structure's list, and are given only where an element's atoms differ by 0.05 e or more.", "A Bader charge is not an oxidation state: in a salt it's usually smaller, and in an alloy it also counts how the atoms share the space.", "Our own script averages the atoms' charges, and gives any maximum of the density on a bond between two like atoms of a non-metal or metalloid to those atoms.", "Electrons between the atoms, as in an electride, count as an atom's unless the density has a maximum there.", "The values leave out spin–orbit coupling.", "The remaining notes are on the crystal's structure and ground state.", "r²SCAN puts the magnetic metals Cr, Fe and Co too low in energy beside many of their compounds, so one that has been made can seem unstable, most of all where that element is among its competing phases.", "r²SCAN can give a metal moments that are too large, or that the real one lacks, and can choose the wrong order."], "values": {"mean_charges_e": {"Co": -0.12, "Rh": -0.58, "Sb": 0.23}, "charges_of_unlike_sites_e": {"Co1": -0.15, "Co2": -0.09, "Co3": -0.11, "Sb1": 0.27, "Sb2": 0.19}, "mean_basin_volumes_Å3": {"Co": 12.7, "Rh": 17.6, "Sb": 20.9}}, "structure": {"cell": {"a": 5.279, "b": 3.905, "c": 6.76, "beta": 89.99}, "sites": [["Co", "1a", 0, 0, 0], ["Co", "1d", 0.5, 0, 0], ["Co", "1f", 0, 0.5, 0.5], ["Rh", "1h", 0.5, 0.5, 0.5], ["Sb", "2m", 0.2362, 0, 0.6709], ["Sb", "2n", 0.2456, 0.5, 0.1616]], "relaxed_in": "r²SCAN", "starting_structure": "a calculated one from the Open Quantum Materials Database"}, "ground_state": {"method": "r²SCAN", "program": "our DFT code", "energy_above_hull_meV_per_atom": 106, "magnetic_order": "antiferromagnetic"}, "run_times": {"this_property": ["Our DFT code, r²SCAN single point with Bader charges (16 atoms, 320 k-points, spin-polarised): 3.9 min on 16 vCPUs (AMD EPYC)."]}}